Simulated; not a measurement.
{"film": "amorphous In–Ga oxide (In:Ga = 1:2)", "defect": "one added F", "series": "Added F atoms in amorphous In–Ga oxide (In:Ga = 1:2), from site to site", "method": "Plane-wave PAW DFT in our DFT code, at the one k-point (¼, ¼, ¼) and at the film's own fixed lattice. r²SCAN found the structures, with the middle of a smooth cutoff at 330 eV in the searches and then at 540 eV. HSE06, DD-PBE0 and HISS are single points at those structures, at 510 eV. DD-PBE0 has 1/ε∞ = 0.284 of exact exchange, by the film's calculated ε∞, and HISS is a double range-separated hybrid. An even number of electrons was relaxed without spin, and then tested for a lower magnetic state in r²SCAN, but not in the hybrids. \"HSE06, relaxed\" is no single point, but has each structure converged again in HSE06. At each charge DFT relaxed starting structures about the site. Where a first round of those gave a form of the wanted sort, with an even number of electrons, a learned potential proposed more. The lowest form of that sort was taken, which needn't be the lowest in the cell. Where hops were searched, it then settled, step by step, into any lower minimum that it reaches with its charge kept, either over less than 0.2 eV or, if that minimum is no hop away, by a way no higher than its lowest hop. The film wasn't annealed about it. Only the ion F⁻ was searched, between the film's atoms or in the place of an O that it pushes out. The first starts lay within about 3.5 Å of the chosen O, and were followed wherever they relaxed to. A formation energy has the Fermi level at the same method's conduction edge, counts F from ½F₂ at rest, and has Kumagai and Oba's correction for a charge's images. The edges are from a 2×2×2 mesh through Γ. Electrons that spread over more than a quarter of the atoms are the band's, and give no value. Atoms' charges and spins, lengths and harmonic wavenumbers are r²SCAN's, the last with all but the defect's own atoms held. A free energy adds the ideal gases, those atoms' modes and an O₂'s spin states, less the chosen O's three modes for each O of the film that those atoms include or replace, and no other change in the film's vibrations or edges. To see whether the glass itself had relaxed, each of r²SCAN's forms was undone and relaxed, which can miss a gain. A form one hop away wasn't, and may include one. It's the end of a hop that was recorded, and others may end lower. In, Ga and Zn count as bonded to O, F or N within 2.65, 2.35 and 2.5 Å, and to Cl within 0.35 more. Two anions are bonded within 2.1 Å, or 2.3 with Cl. A metal's count of O leaves out an added O₂. Its bond to O is broken or made if it passes that length by 0.15 Å on both sides. Coordinates are in Å from the middle of the defect's anions, or from the O that has most of a lone hole, as are a form's distances to the chosen site and to other forms. The film's change leaves out any atom that is added or taken out, with its bonds.", "film's_making": "The film is modelled by 8 cubic, periodic and stoichiometric cells of 180 atoms, with no surface and no hydrogen of their own. A learned potential cooled each from a melt, at 10 K/ps from 1,900 to 700 K, at no pressure. r²SCAN relaxed the cells to zero pressure, though a cube keeps a shear stress of about 1 GPa, and aged them: it put a vacancy (neutral, and +2) or a proton at each O, or a hydride beside each metal atom, relaxed, undid that and relaxed again, and kept any form that was over 0.04 eV lower with no O–O or metal–metal bond. A wider search can still find lower ones. A sputtered or ALD film isn't made so, and its structure may differ.", "known_errors": "At 30 sites of ten such defects in three compositions, r²SCAN's search was repeated with up to twice the starts and other random shakes. Of their 55 forms, 51 kept their energy within 0.05 eV. The other four differed by 0.3 to 0.5 eV (20 to 35% of r²SCAN's mean gap), two each way, so a search can miss a lower form. In cells four times as large, relaxed again in r²SCAN at the lower cutoff and with no new search, 55 formation energies moved by 0.13 eV, and 39 levels by 0.12 (root mean squares; both about 9% of that gap). Those of charged added O, of two holes and of two trapped electrons moved by up to 0.5. At the same structures, 16 r²SCAN levels differed in VASP by 0.04 eV, and 47 formation energies by 0.08 (root mean squares; 3 and 6% of that gap).", "lab_check": "No energy or level of this defect in an amorphous film was compared with a measurement, so those and their trends with composition are unchecked. In crystals, the enthalpies of making ZnF₂ and GaF₃ from their metals' oxides and F₂, with O₂ given off, were compared with measured ones, at 298 K and with r²SCAN's harmonic modes. HSE06's were 2.5% off (0.05 eV for each F; a root mean square), within our bar of 0.2 eV, r²SCAN's and DD-PBE0's 3%, and HISS's 6%. HSE06's gap of amorphous InGaZnO₄ is 21% under measured ones, and DD-PBE0's and HISS's are 8 to 9% over.", "cell": {"atoms": "In24 Ga48 O108", "side_Å": 13.1, "film's_density_g/cm³": 5.82}, "site": "cell 2, site 164, an O that was chosen at random, apart from its cell's others", "cell's_gap_eV": {"r²SCAN": 1.99, "HSE06": 3.05, "DD-PBE0": 4.08, "HISS": 4.0, "HSE06, relaxed": 3.09}, "calculated_static_permittivity_in_the_correction": 12.8, "charges": [{"charge": "−1", "starting_structures": "45", "it_is": "a fluoride ion", "its_anions": [{"atom": "F", "its_metals_(and_how_many_O_each_has)": "Ga at 1.91 Å (4 O), Ga at 2.29 Å (4 O)", "Bader_charge_e": -0.8}], "from_the_chosen_site_Å": 4.19, "film's_change": {"furthest_move": "O by 0.42 Å"}, "atoms_within_3.5_Å_xyz": "F 0.00 0.00 0.00; Ga 1.03 1.08 -1.20; Ga -2.02 0.50 -0.96; O -0.87 1.73 -1.63; O -1.50 -1.09 -1.90; Ga 1.22 -1.65 1.82; O 2.59 0.06 -0.93; O 0.43 -2.70 0.48; O -2.67 0.49 0.78; O 2.21 0.00 1.94; O 0.18 2.28 1.99; O -0.11 -0.87 2.97; O 1.12 2.86 -0.61; In -1.20 -2.88 -0.67; In -2.07 -0.73 2.32", "its_own_atoms'_wavenumbers_cm⁻¹": [385, 255, 211], "formation_energy_eV": {"r²SCAN": -3.27, "HSE06": -3.26, "DD-PBE0": -3.76, "HISS": -3.96, "HSE06, relaxed": -3.28}, "of_which_the_images'_correction_in_r²SCAN_eV": 0.11, "to_add_for_a_free_energy_eV": {"against": "1 bar of F₂", "100 °C": 0.33, "250 °C": 0.45}}], "note_on_the_runs": "A run of rough relaxations has up to four, with the time of all and the steps of the longest.", "run_times": ["rough r²SCAN relaxations of a search, in our DFT code, 13 runs (180 to 181 atoms): 102 to 1,784 s each on 4 vCPUs (AMD EPYC, Intel Xeon).", "relaxations with a learned potential, and not DFT (181 atoms): 8 s on one shared H100.", "r²SCAN relaxation and single point, in our DFT code, 2 runs (180 to 181 atoms): 210 to 250 s each on 8 vCPUs (AMD EPYC).", "single points in HSE06, DD-PBE0, HISS, with the search for lower states, in our DFT code, 2 runs (180 to 181 atoms): 41 to 53 s each on one H100.", "HSE06 relaxation and single point, in our DFT code, 2 runs (180 to 181 atoms): 25 s each on one H100.", "r²SCAN force constants by finite differences, in our DFT code, 2 runs (180 to 181 atoms): 424 to 721 s each on 8 vCPUs (Intel Xeon).", "the molecule F₂ in each method, with its modes, in our DFT code (2 atoms): 392 s on 8 vCPUs (Intel Xeon).", "rough r²SCAN relaxations of a search, in our DFT code (180 atoms): 43 s on 8 vCPUs (AMD EPYC).", "single points in r²SCAN, HSE06, DD-PBE0, HISS, with the search for lower states, in our DFT code (180 atoms): 136 s on one H100.", "single points in HSE06, with the search for lower states, in our DFT code (180 atoms): 40 s on one H100."]}